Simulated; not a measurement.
{"formula": "Cu2GeO3", "space_group": "Cc", "property": "Bader charges", "method": {"name": "r²SCAN, with Bader's analysis of the density", "program": "our DFT code", "known_error": "In our tests on over 100 crystals, our DFT code's and VASP's mean charges of an element differed by 0.01 e in the median, and by about 0.3 e at most, in perchlorates, where our DFT code's match a calculation with all the electrons."}, "notes": ["Sites are numbered by element in the order of the structure's list, and are given only where an element's atoms differ by 0.05 e or more.", "A Bader charge is not an oxidation state: in a salt it's usually smaller, and in an alloy it also counts how the atoms share the space.", "Our own script averages the atoms' charges, and gives any maximum of the density on a bond between two like atoms of a non-metal or metalloid to those atoms.", "The remaining notes are on the crystal's structure and ground state.", "r²SCAN binds monovalent Cu in oxides too weakly against divalent Cu and the metal, by about 0.1 eV for each Cu atom in our test against measurement. So it makes Cu₂O unstable against CuO and Cu, though the real one is stable.", "r²SCAN puts Cu's and Ag's filled d levels too high, so such a compound's gap is typically 0.8 to 1.5 eV too narrow, and can close."], "caution": "The crystal's structure or ground state is in some doubt; see the notes after the results.", "values": {"mean_charges_e": {"Cu": 0.67, "Ge": 2.41, "O": -1.25}, "charges_of_unlike_sites_e": {"Cu1": 0.7, "Cu2": 0.65, "O1": -1.3, "O2": -1.24, "O3": -1.22}, "mean_basin_volumes_Å3": {"Cu": 13.8, "Ge": 8.0, "O": 13.0}}, "structure": {"cell": {"a": 5.486, "b": 10.647, "c": 5.364, "beta": 107.81}, "sites": [["Cu", "4a", 0, 0.1282, 0], ["Cu", "4a", 0.1721, 0.197, 0.6086], ["Ge", "4a", 0.556, 0.0827, 0.4561], ["O", "4a", 0.1832, 0.4618, 0.2957], ["O", "4a", 0.2072, 0.2769, 0.9268], ["O", "4a", 0.2228, 0.0807, 0.3657]], "relaxed_in": "r²SCAN", "starting_structure": "a calculated one from the Open Quantum Materials Database"}, "ground_state": {"method": "r²SCAN", "program": "our DFT code", "energy_above_hull_meV_per_atom": 182, "magnetic_order": "none"}, "notes_on_the_results": {"notes": ["The remaining notes are on the crystal's structure and ground state.", "The crystal's relaxation moved far from the starting structure.", "Another structure of this formula, one built by analogy in space group P2_12_12_1, lies 12 meV per atom below the crystal."]}, "run_times": {"this_property": ["Our DFT code, r²SCAN single point with Bader charges (12 atoms, 270 k-points): 46 s on 4 vCPUs (AMD EPYC)."]}}